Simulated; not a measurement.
{"formula": "Ge5Te4Se", "space_group": "I4/mmm", "property": "effective masses", "method": {"name": "r²SCAN+rVV10 without spin–orbit coupling or phonons, as the bare bands' conductivity masses, averaged over each edge's carriers at 300 K", "program": "The DFT code and BoltzTraP2 26.3.1", "known_error": "Our tests don't cover masses that fail their checks, or that are from a gap under 0.1 eV."}, "caution": "Some of these results are doubtful; see the notes after them.", "structure": {"cell": {"a": 4.158, "c": 29.33}, "sites": [["Ge", "2a", 0, 0, 0], ["Ge", "4e", 0, 0, 0.2013], ["Ge", "4e", 0, 0, 0.4046], ["Te", "4e", 0, 0, 0.0994], ["Te", "4e", 0, 0, 0.3012], ["Se", "2b", 0, 0, 0.5]], "relaxed_in": "r²SCAN+rVV10", "starting_structure": "a calculated one from the Materials Project"}, "values": {"electron_mass_mₑ": null, "hole_mass_mₑ": null}, "ground_state": {"method": "r²SCAN+rVV10", "program": "dft", "energy_above_hull_meV_per_atom": 70, "magnetic_order": "none"}, "notes_on_the_results": {"notes": ["Carrier masses, by BoltzTraP2 on the DFT code's bands in r²SCAN+rVV10 without spin–orbit coupling, whose gap is 0.08 eV. They are averaged over the carriers in all of a band edge's valleys at 300 K, with one relaxation time. Below, k is in the reciprocal axes of the conventional cell. The figures in these notes are only a guide, and aren't given as values.", "Electrons, whose edge lies at a point near k = (0.48, 0, 0.01): 0.14 mₑ in the ab plane and 0.12 along c, with a harmonic mean of 0.13. Their band comes within 0.02 eV of that edge at the zone-boundary point k = (0.5, 0, 0.5), where the gap counts as direct. Their density-of-states mass, with all bands and valleys, is 1.04 mₑ. At the edge's own wavevector, the next band lies 0.11 eV higher. Among the states within 0.1 eV of the edge, that vertical distance falls to zero.", "Holes, whose edge lies at the zone-boundary point k = (0.5, 0, 0.5): 0.019 mₑ in the ab plane and 0.024 along c, with a harmonic mean of 0.021. Their density-of-states mass, with all bands and valleys, is 0.086 mₑ. At the edge's own wavevector, the next band lies 0.76 eV lower. Among the states within 0.1 eV of the edge, that vertical distance falls to about 0.28 eV.", "The interpolation failed our checks on a uniform k-mesh of 200 points, so these masses are from one of 675, with any finer points near the band edges.", "With a gap under 0.1 eV the masses are unsure, since a slight error in the levels could close it, or change a light mass greatly.", "The remaining notes are on the crystal's structure and ground state.", "In r²SCAN+rVV10, a gap as narrow as this crystal's is often half the real one, or less."]}, "run_times": {"this_property": ["r²SCAN+rVV10 single point with band energies, 3 runs (10 atoms, 128 k-points): from 8 s (bands at 1 k-point) to 19 s (bands at 30 k-points) on 4 vCPUs (AMD EPYC), summing to 36 s.", "r²SCAN+rVV10 single point with band energies, 11 runs (10 atoms, 128 k-points): from 9 s (bands at 72 k-points) to 31 s (bands at 760 k-points) on 16 vCPUs (AMD EPYC), summing to 3.5 min.", "BoltzTraP2, band interpolation and Boltzmann transport (10 atoms, 9 bands, 668 irreducible k-points): 14 s on 4 vCPUs (AMD EPYC).", "BoltzTraP2, band interpolation and Boltzmann transport (10 atoms, 9 bands, 1,923 irreducible k-points): 82 s on 32 vCPUs (Intel Xeon).", "Together these used 1.7 vCPU-hours."]}}